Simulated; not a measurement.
{"formula": "C18H24CuN12O10V2", "space_group": "P-1", "property": "refractive index and optical absorption", "method": {"name": "r²SCAN+rVV10 by independent particles, moved to HSE06's gap, without excitons, local fields, phonons or spin–orbit coupling", "program": "dft", "known_error": "We have no test on magnets, and in our tests on 54 other crystals with direct gaps over 1.2 eV, it missed the refractive index measured below the gap by 3% on average."}, "notes": ["In a magnet one shift for all transitions is crude, and those within an ion's own shell, which colour many such crystals, are missing.", "The onsets share the error of HSE06's gap. In our tests on nine magnetic oxides of copper, HSE06's gap was always wider than the measured one, by 1.4 eV on average.", "Coordinates of k are in the reciprocal axes of the conventional cell.", "The remaining notes are on the crystal's structure and ground state.", "Without a U, the gap in r²SCAN+rVV10 of a compound with moments on an open d shell can be several times too narrow.", "r²SCAN+rVV10 can choose the wrong magnetic order, or give one to a crystal that really has none."], "caution": "Some of these results are doubtful; see the notes after them.", "values": {"refractive_index_at_long_wavelengths": 1.7, "electronic_permittivity": 2.89, "refractive_index_at_589_nm": 1.73, "refractive_index_at_589_nm_by_polarisation": {"at 45° from b": 1.69, "at 43° from a": 1.74, "at 17° from c": 1.75}, "birefringence_at_long_wavelengths": 0.05, "birefringence_at_589_nm": 0.055, "abbe_number": 41, "onset_of_direct_absorption_at_1_per_μm_eV": 4.31, "onset_above_band_gap_eV": 0.05, "onset_of_direct_absorption_at_10_per_μm_eV": 5.24, "direct_absorption_at_589_nm_per_μm": 0, "efficiency_of_an_ideal_solar_cell_0.5_μm_thick_by_direct_absorption_percent": 0.0}, "structure": {"cell": {"a": 8.289, "b": 8.825, "c": 9.871, "alpha": 86.71, "beta": 66.51, "gamma": 88.26}, "sites": [["Cu", "1a", 0, 0, 0], ["V", "2i", 0.1773, 0.2169, 0.6071], ["C", "2i", 0.0305, 0.1728, 0.2396], ["C", "2i", 0.0885, 0.3172, 0.0411], ["C", "2i", 0.0977, 0.4064, 0.1467], ["C", "2i", 0.316, 0.8497, 0.042], ["C", "2i", 0.374, 0.4621, 0.6953], ["C", "2i", 0.3739, 0.9296, 0.8158], ["C", "2i", 0.4568, 0.732, 0.3952], ["C", "2i", 0.4685, 0.5123, 0.2971], ["C", "2i", 0.4903, 0.8197, 0.9623], ["O", "2i", 0.0094, 0.6891, 0.4341], ["O", "2i", 0.0819, 0.1485, 0.7746], ["O", "2i", 0.1116, 0.4148, 0.5829], ["O", "2i", 0.1944, 0.0703, 0.4728], ["O", "2i", 0.353, 0.0846, 0.4989], ["N", "2i", 0.0467, 0.1719, 0.1007], ["N", "2i", 0.0614, 0.3127, 0.2707], ["N", "2i", 0.2456, 0.9188, 0.9492], ["N", "2i", 0.3644, 0.6358, 0.3542], ["N", "2i", 0.3827, 0.324, 0.6342], ["N", "2i", 0.476, 0.1292, 0.1803], ["H", "2i", 0.0056, 0.9218, 0.6802], ["H", "2i", 0.0415, 0.3398, 0.3766], ["H", "2i", 0.1089, 0.3455, 0.9281], ["H", "2i", 0.1247, 0.5253, 0.1448], ["H", "2i", 0.2367, 0.828, 0.158], ["H", "2i", 0.2332, 0.6484, 0.3731], ["H", "2i", 0.2569, 0.5318, 0.7284], ["H", "2i", 0.3629, 0.9754, 0.7161], ["H", "2i", 0.3578, 0.1252, 0.2688], ["H", "2i", 0.4061, 0.8383, 0.4457], ["H", "2i", 0.4091, 0.2305, 0.0057], ["H", "2i", 0.4229, 0.4185, 0.2572]], "relaxed_in": "r²SCAN+rVV10", "starting_structure": "a measured one from the Crystallography Open Database"}, "ground_state": {"method": "r²SCAN+rVV10", "program": "dft", "energy_above_hull_meV_per_atom": 336, "magnetic_order": "ferromagnetic", "kind_of_order_is_decided_in_this_method": false}, "notes_on_the_results": {"notes": ["Every transition is moved up by 2.06 eV, which makes the least direct gap 4.27 eV, as in HSE06. That is also its band gap, to within 0.02 eV.", "The transition across r²SCAN+rVV10's least direct gap, at the zone-boundary point k = (0, 0.5, 0), is forbidden or nearly so: its Kane energy 2|p|²/m is under 0.01 eV. The first transition at that point whose mean Kane energy is 1 eV or more lies 2.78 eV higher.", "Some polarisation reaches 1 per μm at 4.29 eV, but from 4.57 to 5.01 eV none does, and only at 5.23 eV do they all. The first polarisation lies at 41° from c and the last at 48° from a, 71° apart. In between, the strongest absorption falls back to 0.00 per μm, at 4.70 eV.", "Up to 11 eV, the mean ε₂, smoothed by 0.1 eV, has 5 peaks, of which the lowest in energy and the most prominent are 0.70 at 5.3 eV, 4.3 at 7.6 eV, 5.3 at 8.4 eV and 2.5 at 10.0 eV.", "A weaker band lies below the main absorption, and the onset at 1 per μm may be either's.", "The remaining notes are on the crystal's structure and ground state.", "The magnetic order is undecided, since the lowest states are too close to rank with confidence. The spins lie 8.3 Å or more apart and hardly couple, so they would be paramagnetic at all but the lowest temperatures."]}, "run_times": {"this_property": ["HSE06 single point with band energies (67 atoms, 12 k-points, bands at 6 k-points, spin-polarised): 2.0 min on 32 vCPUs (Intel Xeon).", "r²SCAN+rVV10 single point with independent-particle optics (67 atoms, 80 k-points, 302 bands, k·p interpolation between the k-points, spin-polarised): 3.2 min on 16 vCPUs (AMD EPYC).", "r²SCAN+rVV10 single point with independent-particle optics (67 atoms, 80 k-points, 1 k-point for the optics, 97 empty bands, spin-polarised): 2.2 min on 16 vCPUs (AMD EPYC).", "Together these used 2.5 vCPU-hours."]}}